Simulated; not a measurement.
{"formula": "SrS3", "space_group": "P-42_1m", "property": "infrared spectrum", "method": {"name": "r²SCAN, from the harmonic vibrations at Γ and the Born charges", "program": "dft", "known_error": "In our tests of r²SCAN on 200 measured infrared and Raman lines of 41 crystals, half of the frequencies were within 1.6% and nine in ten within 7%, soft ones worst, but no intensity was compared with a measurement."}, "notes": ["By symmetry, the optical modes are 3A1 + 2B1, seen in Raman spectra alone; 3B2 + 6E, seen in both Raman and infrared spectra; and A2, seen in neither.", "Only a few kinds of bond are examined in naming a mode's motion, so it may also stretch others.", "The lines are at their harmonic, transverse frequencies. Stability away from Γ wasn't calculated. Intensities are areas, averaged over directions and for a mole of the formula as it's written. A relative one has the largest as 100, and is null where symmetry forbids the line. Brackets give the direction of the field that is absorbed. Only the main shares of the kinetic energy are given.", "The remaining notes are on the crystal's structure and ground state.", "The gap in r²SCAN is typically 20 to 30% too narrow, by our tests."], "caution": "Some of these results are doubtful; see the notes after them.", "structure": {"cell": {"a": 6.752, "c": 3.961}, "sites": [["Sr", "2a", 0, 0, 0], ["S", "2c", 0, 0.5, 0.1936], ["S", "4e", 0.1846, 0.6846, 0.4734]], "relaxed_in": "r²SCAN", "starting_structure": "a calculated one from the Materials Cloud three-dimensional crystals database, as copied in the data set Massive Atomic Diversity"}, "values": {"infrared_active_lines": 9, "strongest_line_cm-1": 98, "its_intensity_km_per_mol": 152, "total_intensity_km_per_mol": 750, "highest_polar_longitudinal_frequency_cm-1": 471, "lines": [{"frequency_cm-1": 79, "symmetry": "B1", "relative_intensity": null, "raman_active": true, "kinetic_energy": "Sr 96%"}, {"frequency_cm-1": 91, "symmetry": "E (⊥ c)", "relative_intensity": 29, "raman_active": true, "kinetic_energy": "Sr 75%, S 25%"}, {"frequency_cm-1": 91, "symmetry": "A1", "relative_intensity": null, "raman_active": true, "kinetic_energy": "S 100%", "motion": "shifts S₃ groups"}, {"frequency_cm-1": 98, "symmetry": "E (⊥ c)", "relative_intensity": 100, "raman_active": true, "kinetic_energy": "Sr 63%, S 37%"}, {"frequency_cm-1": 117, "symmetry": "B2 (∥ c)", "relative_intensity": 88, "raman_active": true, "kinetic_energy": "Sr 52%, S 48%"}, {"frequency_cm-1": 149, "symmetry": "E (⊥ c)", "relative_intensity": 74, "raman_active": true, "kinetic_energy": "S 93%", "motion": "turns S₃ groups"}, {"frequency_cm-1": 176, "symmetry": "E (⊥ c)", "relative_intensity": 23, "raman_active": true, "kinetic_energy": "S 97%"}, {"frequency_cm-1": 177, "symmetry": "B1", "relative_intensity": null, "raman_active": true, "kinetic_energy": "S 96%", "motion": "turns S₃ groups"}, {"frequency_cm-1": 210, "symmetry": "E (⊥ c)", "relative_intensity": 44, "raman_active": true, "kinetic_energy": "S 97%", "motion": "turns S₃ groups"}, {"frequency_cm-1": 218, "symmetry": "A2", "relative_intensity": null, "raman_active": false, "kinetic_energy": "S 100%", "motion": "turns S₃ groups"}, {"frequency_cm-1": 236, "symmetry": "A1", "relative_intensity": null, "raman_active": true, "kinetic_energy": "S 100%", "motion": "bends S₃ groups"}, {"frequency_cm-1": 247, "symmetry": "B2 (∥ c)", "relative_intensity": 31, "raman_active": true, "kinetic_energy": "S 99%", "motion": "bends S₃ groups"}, {"frequency_cm-1": 446, "symmetry": "B2 (∥ c)", "relative_intensity": 39, "raman_active": true, "kinetic_energy": "S 100%", "motion": "stretches S–S symmetrically"}, {"frequency_cm-1": 449, "symmetry": "A1", "relative_intensity": null, "raman_active": true, "kinetic_energy": "S 100%", "motion": "stretches S–S symmetrically"}, {"frequency_cm-1": 465, "symmetry": "E (⊥ c)", "relative_intensity": 64, "raman_active": true, "kinetic_energy": "S 100%", "motion": "stretches S–S antisymmetrically"}]}, "ground_state": {"method": "r²SCAN", "program": "dft", "energy_above_hull_meV_per_atom": 40, "magnetic_order": "none"}, "notes_on_the_results": {"notes": ["The second strongest line, at 117 cm⁻¹, is 88% as strong as the strongest, so a small error could make them change places.", "The Born charges, as means over directions and each element's atoms, are 2.82 for Sr and −0.94 for S. A line's dipole needn't follow from the mean Born charges, since their principal values run from −1.66 to 1.03 for S.", "The remaining notes are on the crystal's structure and ground state.", "Another structure of this formula, one from the Materials Project in space group Aea2, lies 7 meV per atom below the crystal."]}, "run_times": {"this_property": ["r²SCAN DFPT Γ-point phonons, permittivity and Born charges with their ground state (8 atoms, 80 k-points, further k-points of its own for the field's response): 18 s on 16 vCPUs (AMD EPYC)."]}}